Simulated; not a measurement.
{"formula": "La4Sb2AsP", "space_group": "P2/m", "property": "Mössbauer parameters", "of": {"nucleus": "121Sb"}, "method": {"name": "r²SCAN+rVV10", "program": "dft", "known_error": "In our tests its isomer shifts missed 16 measured ones by 0.5 mm/s on average, and its quadrupole couplings missed 83 measured ones of various elements, three of them Sb's, by 10% in the median."}, "notes": ["The parameters are for atoms at rest. Velocities are for the γ ray of 37.13 keV. The coupling is eQVzz, for the ground level's tabulated quadrupole moment Q of −543 mb (Stone, IAEA, INDC(NDS)-0833, 2021). A site's number counts its element's sites in the structure's order.", "The isomer shift is against InSb, from the density at the nucleus by a straight line that is fitted to the measured shifts of 16 sites. In our tests that line put InSb itself at +0.47 mm/s, and not at zero. How well it ranks similar crystals hasn't been tested.", "Spin–orbit coupling is left out, which can move the gradients at and beside Sb. In our tests it moved some heavy elements' by next to nothing, and Bi's in Bi₂Se₃ by over half.", "Where the asymmetry is near 1, the signs and Vzz's axis say little."], "values": {"sites": {"Sb1": {"isomer_shift_mm_per_s": 0.99, "quadrupole_coupling_mm_per_s": 0.1, "Vzz_1e21_V_per_m2": -0.23, "asymmetry": 0.5, "Vzz_axis": "at 47° to its shortest bond (to La)"}, "Sb2": {"isomer_shift_mm_per_s": 0.99, "quadrupole_coupling_mm_per_s": -0.07, "Vzz_1e21_V_per_m2": 0.151, "asymmetry": 0.91, "Vzz_axis": "at 47° to its shortest bond (to La)"}}, "mean_isomer_shift_mm_per_s": 0.99}, "structure": {"cell": {"a": 7.717, "b": 4.454, "c": 7.777, "beta": 109.31}, "sites": [["La", "2m", 0.247, 0, 0.7335], ["La", "2n", 0.2585, 0.5, 0.2682], ["Sb", "1a", 0, 0, 0], ["Sb", "1e", 0.5, 0.5, 0], ["As", "1f", 0, 0.5, 0.5], ["P", "1g", 0.5, 0, 0.5]], "relaxed_in": "r²SCAN+rVV10", "starting_structure": "a calculated one from the Alexandria database"}, "ground_state": {"method": "r²SCAN+rVV10", "program": "dft", "energy_above_hull_meV_per_atom": 24, "magnetic_order": "none"}, "notes_on_the_results": {"notes": ["By Löwdin's projections, Sb1's valence shell holds 1.54 s and 3.89 p electrons, of which the p orbital along the axis of Vzz holds 1.30 electrons, and the two across it 1.30 each on average; Sb2's valence shell holds 1.53 s and 3.89 p electrons, of which the p orbital along the axis of Vzz holds 1.29 electrons, and the two across it 1.30 each on average. These counts move charge from anions to cations, so they compare only between sites with like neighbours, and to about 0.03 electron. In our tests an imbalance of under 0.2 electron followed the gradient poorly. In a few test crystals an s electron was worth about −19 mm/s of shift, and a p electron +1."]}, "run_times": {"this_property": ["r²SCAN+rVV10 single point with electric field gradients, 2 runs (8 atoms): 21 s (686 k-points) and 39 s (1,458 k-points) on 16 vCPUs (AMD EPYC).", "r²SCAN+rVV10 single point (8 atoms, 336 k-points): 17 s on 16 vCPUs (AMD EPYC).", "Together these used 21 vCPU-minutes."]}}